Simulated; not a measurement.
{"material": "amorphous SiO₂/largely crystalline HfO₂ with an oxide layer of 50% Sr and 50% Ta", "family": "dipole layers between amorphous silica and largely crystalline hafnia", "design": {"dopant": "Ta", "codopant": "Sr", "share": 50}, "added_cations_1e14_per_cm2": {"Sr": 3.63, "Ta": 3.63}, "method": "Learned potentials made this structure. NEP89 quenched the two films, and PET-MAD relaxed them, and then, with every mass set to 25 u, melted the middle of the stack at 5000 K, held it at 3200 K for 4.5 ps, cooled it to 1400 K in 9 ps and then to 100 K, and relaxed it. r²SCAN at 500 eV (PAW, Γ point, dipole correction) then relaxed it for up to 12 steps, towards 0.12 eV/Å. Atoms tagged 0 stayed where the potentials put them, and those tagged 2 moved as one body. The undoped stacks' and crystalline oxides' values were calculated beforehand in the DFT code, with the same PAW files. A threshold shift is the vacuum step of a blank, which is the same stack with a layer of HfO₂, less this stack's.", "check_against_measurements": "This method missed its check: for six elements, differences between mean shifts were 0.32 V off, where 0.25 was allowed and predicting no change gives 0.44. That supports a large change's direction, and not its size. The other quantities are unchecked. Measured with Sr alone, in other stacks: the most negative of five caps of unknown dose (Kirsch et al., Applied Physics Letters, 2008), whose shifts were 0.25 to 0.6 V in size (Sivasubramani et al., VLSI Symposium 2007).", "limits": "There is no silicon channel, gate metal or fixed charge, and the layer was put at the interface by hand. The potentials have no explicit long-range electrostatics. PET-MAD's energies favour large dipoles more than r²SCAN's do, so it probably exaggerates differences between layers. The slab's free faces can set its gap. The melt's height is fixed by an assumed volume for each oxide, which the added thickness mostly repeats.", "note": "This is one small glass. Its step scatters from glass to glass by 0.6 to 1.2 V, depending on the layer, so only the mean of many is a prediction. A state's shares are as the DFT code divides it among the atoms, and another division would give other shares.", "zero_of_the_shifts": "The blank only adds HfO₂ to HfO₂, which should shift nothing, yet its vacuum step lies 0.26 ± 0.05 V from that of the stack with no layer, for an unknown cause. So the zero of these shifts is unsure by about that much, and those from the blank were mostly more negative than the measured ones.", "threshold_shift_of_all_cells_V": {"mean": -0.627, "standard_error": 0.074, "cells": 128, "mean_from_the_stack_with_no_layer": -0.362}, "r2SCAN": {"vacuum_step_hafnia_less_silica_eV": -0.183, "slab_gap_eV": 3.864, "highest_filled_state_shares": {"Si": 0.0, "O": 0.95, "Hf": 0.05, "Sr": 0.0, "Ta": 0.0}, "lowest_empty_state_shares": {"Si": 0.03, "O": 0.35, "Hf": 0.04, "Sr": 0.01, "Ta": 0.57}, "threshold_shift_V": -1.444, "largest_force_left_eV_per_angstrom": 0.104, "dopants": {"Sr": {"effective_coordination_number": 5.74, "oxygen_bond_angstrom": 2.568, "share_of_its_oxygens_on_Si": 0.36, "share_of_its_oxygens_on_Hf": 0.59}, "Ta": {"effective_coordination_number": 4.96, "oxygen_bond_angstrom": 1.942, "share_of_its_oxygens_on_Si": 0.33, "share_of_its_oxygens_on_Hf": 0.52}}, "Si_O_Si_bridges": 43, "oxygens_on_one_Si": 10, "O_O_bonds": 0}, "structure_from_the_learned_potentials": {"cell_angstrom": [10.5, 10.5, 29.0], "elements": "Si Si O O Si O O Si O Si Si Si O O O O Si Si O O O O Si O O O O O Si O Si O O O O O Si O Si O Si O O O O O O O O O Si O Si Si Si Si O Si O O O O O Si Si O O O O O O Si O O O O O O Hf O O O O O Hf O O Hf O Hf O O Hf O O O Hf Hf O Hf Hf O O Hf O O O O Hf Hf O Hf Hf Hf O O O O Hf O O O O O O O Hf O Hf Hf O O Hf O O O O Hf Hf Hf O Hf O O Sr O O O Sr O O Ta Sr Sr Ta O O O Ta O Ta O O O O O", "tags": "1001111011100101110100101010010110101001110001111110100011100001001110101122122121122222211111211212222112122221212111122211111121222121212111221111111111111111111111", "positions_angstrom": [[5.782, 8.244, 15.252], [10.06, 7.42, 6.128], [2.42, 7.739, 7.267], [3.684, 8.018, 9.548], [10.465, 0.032, 13.31], [0.741, 3.278, 9.495], [5.944, 6.119, 9.122], [6.4, 3.985, 6.675], [5.469, 10.364, 10.361], [1.643, 2.667, 13.855], [8.556, 1.584, 11.706], [7.18, 6.887, 5.822], [9.618, 8.591, 7.18], [5.16, 1.022, 15.688], [2.889, 2.609, 8.191], [0.902, 9.59, 10.013], [0.413, 3.547, 11.088], [7.258, 5.106, 9.279], [6.654, 5.325, 5.732], [0.241, 5.161, 11.291], [2.307, 5.9, 5.471], [6.117, 7.909, 5.091], [5.167, 5.371, 10.365], [0.992, 3.598, 6.665], [4.06, 4.317, 9.851], [8.722, 7.001, 5.262], [9.928, 7.642, 10.917], [6.251, 1.048, 8.239], [8.091, 9.01, 7.545], [7.132, 7.789, 16.077], [3.432, 8.661, 8.117], [2.835, 0.671, 10.428], [1.132, 1.058, 13.753], [0.709, 1.144, 8.112], [6.524, 4.476, 10.697], [4.889, 4.062, 7.244], [9.391, 6.118, 11.17], [2.571, 5.163, 7.945], [4.986, 8.916, 5.716], [1.952, 7.433, 11.405], [1.752, 0.225, 9.197], [9.464, 10.38, 14.564], [0.806, 8.001, 5.224], [0.138, 6.085, 6.889], [6.625, 2.439, 6.094], [4.544, 0.915, 12.571], [7.716, 1.275, 10.373], [8.669, 6.032, 12.575], [9.414, 2.946, 11.482], [8.651, 5.708, 9.77], [3.52, 7.697, 11.107], [2.778, 10.134, 8.11], [0.719, 8.522, 11.24], [1.266, 2.675, 8.0], [3.678, 4.028, 8.311], [6.469, 0.862, 6.614], [4.483, 6.41, 11.424], [4.126, 0.057, 11.246], [7.528, 1.443, 12.968], [7.447, 4.266, 7.874], [7.717, 10.283, 6.558], [4.834, 8.659, 7.323], [3.55, 8.438, 5.03], [6.797, 0.264, 9.528], [1.484, 5.181, 6.72], [7.299, 7.582, 7.308], [1.524, 3.064, 12.192], [7.713, 9.501, 9.052], [0.664, 9.139, 12.769], [5.354, 0.035, 5.689], [3.848, 9.073, 11.891], [2.321, 7.546, 5.652], [3.507, 4.74, 16.174], [5.056, 4.413, 19.789], [3.619, 4.402, 23.919], [6.064, 7.896, 23.967], [7.679, 7.91, 20.311], [6.384, 6.144, 22.155], [7.501, 0.896, 22.435], [10.424, 2.428, 18.229], [3.663, 6.141, 21.958], [4.546, 8.524, 16.302], [0.071, 9.647, 18.332], [8.918, 9.644, 21.958], [7.502, 4.395, 22.441], [8.872, 7.896, 23.915], [3.618, 0.897, 23.91], [2.253, 7.893, 22.436], [6.059, 0.892, 23.96], [9.254, 2.742, 19.815], [2.523, 0.918, 20.309], [5.215, 6.315, 18.046], [9.148, 9.582, 19.884], [8.073, 0.61, 17.009], [8.866, 0.898, 23.911], [5.679, 9.722, 18.404], [1.282, 7.988, 18.748], [10.166, 6.144, 23.544], [10.321, 7.868, 20.186], [2.253, 4.395, 22.441], [4.918, 9.642, 23.538], [6.383, 2.646, 22.152], [1.138, 9.645, 22.157], [6.497, 4.424, 18.366], [5.178, 6.776, 14.754], [6.063, 4.391, 23.97], [10.363, 6.564, 17.989], [8.912, 2.649, 21.958], [4.915, 6.143, 23.546], [2.249, 0.896, 22.439], [3.662, 2.652, 21.96], [9.195, 6.069, 19.895], [7.504, 7.894, 22.44], [3.784, 2.713, 19.733], [1.134, 6.144, 22.149], [0.721, 0.588, 16.516], [7.756, 4.536, 20.308], [2.477, 7.828, 20.328], [6.573, 1.078, 18.448], [8.87, 4.402, 23.916], [3.666, 9.642, 21.954], [1.132, 2.645, 22.149], [7.714, 0.688, 20.105], [10.046, 8.309, 15.95], [2.611, 4.447, 20.252], [10.296, 4.475, 19.823], [1.195, 0.957, 18.659], [6.244, 4.324, 16.356], [10.165, 9.643, 23.546], [3.842, 6.107, 19.807], [0.814, 7.892, 23.966], [0.809, 0.896, 23.968], [4.915, 2.644, 23.545], [5.031, 1.057, 19.948], [0.813, 4.392, 23.966], [7.729, 2.816, 18.479], [3.622, 7.895, 23.909], [4.032, 9.768, 19.837], [10.164, 2.645, 23.543], [6.461, 7.895, 18.637], [2.24, 7.15, 15.428], [4.688, 3.081, 15.927], [6.389, 9.643, 22.147], [8.912, 6.146, 21.958], [7.048, 5.1, 14.139], [5.222, 2.628, 17.953], [0.803, 3.78, 14.642], [10.265, 0.859, 20.171], [1.13, 4.252, 17.346], [6.033, 9.515, 14.255], [2.673, 6.566, 18.069], [8.891, 7.038, 16.739], [2.906, 10.357, 15.672], [0.438, 6.064, 13.94], [5.883, 1.043, 13.901], [3.056, 2.423, 14.639], [7.826, 6.123, 18.242], [9.677, 0.455, 11.966], [9.592, 10.161, 16.488], [2.624, 9.641, 18.335], [3.725, 6.611, 16.294], [4.972, 7.904, 20.048], [8.36, 8.769, 18.058], [9.081, 5.681, 15.55], [5.749, 2.928, 14.153], [2.63, 2.366, 18.115]]}, "structure_after_r2SCAN": {"cell_angstrom": [10.5, 10.5, 29.0], "elements": "Si Si O O Si O O Si O Si Si Si O O O O Si Si O O O O Si O O O O O Si O Si O O O O O Si O Si O Si O O O O O O O O O Si O Si Si Si Si O Si O O O O O Si Si O O O O O O Si O O O O O O Hf O O O O O Hf O O Hf O Hf O O Hf O O O Hf Hf O Hf Hf O O Hf O O O O Hf Hf O Hf Hf Hf O O O O Hf O O O O O O O Hf O Hf Hf O O Hf O O O O Hf Hf Hf O Hf O O Sr O O O Sr O O Ta Sr Sr Ta O O O Ta O Ta O O O O O", "tags": "1001111011100101110100101010010110101001110001111110100011100001001110101122122121122222211111211212222112122221212111122211111121222121212111221111111111111111111111", "positions_angstrom": [[5.654, 8.534, 14.779], [10.06, 7.42, 6.128], [2.42, 7.739, 7.267], [3.658, 8.031, 9.551], [10.377, 0.207, 13.029], [0.668, 3.376, 9.36], [5.848, 6.129, 9.027], [6.4, 3.985, 6.675], [5.423, 10.322, 10.312], [1.505, 2.827, 13.609], [8.505, 1.805, 11.552], [7.18, 6.887, 5.822], [9.618, 8.591, 7.18], [5.193, 1.421, 15.483], [2.889, 2.609, 8.191], [0.901, 9.614, 9.895], [0.324, 3.711, 10.914], [7.204, 5.181, 9.217], [6.654, 5.325, 5.732], [0.196, 5.325, 11.062], [2.307, 5.9, 5.471], [6.117, 7.909, 5.091], [5.124, 5.423, 10.329], [0.992, 3.598, 6.665], [4.061, 4.312, 9.849], [8.722, 7.001, 5.262], [9.9, 7.77, 10.684], [6.251, 1.048, 8.239], [8.091, 9.01, 7.545], [7.004, 8.032, 15.547], [3.432, 8.661, 8.117], [2.8, 0.728, 10.377], [1.067, 1.2, 13.476], [0.709, 1.144, 8.112], [6.527, 4.602, 10.675], [4.889, 4.062, 7.244], [9.347, 6.271, 10.946], [2.571, 5.163, 7.945], [4.986, 8.916, 5.716], [1.9, 7.494, 11.388], [1.753, 0.259, 9.157], [9.253, 10.609, 14.159], [0.806, 8.001, 5.224], [0.138, 6.085, 6.889], [6.625, 2.439, 6.094], [4.487, 1.118, 12.397], [7.586, 1.373, 10.315], [8.616, 6.224, 12.334], [9.298, 3.186, 11.255], [8.587, 5.872, 9.566], [3.478, 7.756, 11.118], [2.778, 10.134, 8.11], [0.688, 8.591, 11.117], [1.266, 2.675, 8.0], [3.678, 4.028, 8.311], [6.469, 0.862, 6.614], [4.445, 6.456, 11.393], [4.091, 0.121, 11.193], [7.557, 1.81, 12.866], [7.447, 4.266, 7.874], [7.717, 10.283, 6.558], [4.834, 8.659, 7.323], [3.55, 8.438, 5.03], [6.762, 0.255, 9.525], [1.484, 5.181, 6.72], [7.299, 7.582, 7.308], [1.447, 3.207, 11.962], [7.707, 9.51, 9.051], [0.541, 9.277, 12.584], [5.354, 0.035, 5.689], [3.781, 9.156, 11.875], [2.321, 7.546, 5.652], [3.271, 5.128, 15.622], [4.826, 4.847, 19.373], [3.354, 4.832, 23.391], [5.799, 8.326, 23.438], [7.436, 8.358, 19.778], [6.119, 6.574, 21.626], [7.236, 1.327, 21.906], [10.194, 2.828, 17.723], [3.398, 6.571, 21.43], [4.475, 8.834, 15.886], [-0.131, 10.05, 17.895], [8.652, 10.074, 21.43], [7.236, 4.826, 21.912], [8.606, 8.327, 23.387], [3.353, 1.327, 23.382], [1.987, 8.324, 21.908], [5.794, 1.322, 23.431], [8.998, 3.103, 19.296], [2.296, 1.337, 19.788], [5.001, 6.684, 17.567], [8.906, 9.994, 19.383], [7.885, 1.016, 16.507], [8.6, 1.329, 23.383], [5.479, 10.141, 17.911], [1.054, 8.389, 18.252], [9.9, 6.574, 23.015], [10.088, 8.282, 19.695], [1.987, 4.826, 21.912], [4.652, 10.072, 23.01], [6.118, 3.077, 21.624], [0.872, 10.075, 21.628], [6.275, 4.853, 17.954], [4.991, 7.127, 14.235], [5.798, 4.822, 23.442], [10.182, 6.91, 17.567], [8.646, 3.08, 21.43], [4.65, 6.573, 23.018], [1.984, 1.326, 21.911], [3.397, 3.082, 21.432], [8.99, 6.466, 19.406], [7.239, 8.324, 21.912], [3.554, 3.137, 19.245], [0.868, 6.574, 21.621], [0.509, 0.927, 16.065], [7.503, 4.959, 19.783], [2.247, 8.248, 19.807], [6.322, 1.513, 17.884], [8.604, 4.832, 23.388], [3.4, 10.072, 21.426], [0.867, 3.075, 21.621], [7.488, 1.122, 19.545], [9.922, 8.627, 15.554], [2.351, 4.876, 19.684], [10.042, 4.845, 19.358], [0.97, 1.376, 18.156], [6.021, 4.74, 15.911], [9.899, 10.074, 23.017], [3.616, 6.523, 19.31], [0.549, 8.322, 23.438], [0.543, 1.326, 23.44], [4.649, 3.075, 23.017], [4.807, 1.478, 19.424], [0.547, 4.822, 23.438], [7.493, 3.229, 17.945], [3.356, 8.325, 23.38], [3.819, 10.192, 19.327], [9.898, 3.075, 23.015], [6.233, 8.312, 18.114], [2.119, 7.607, 14.926], [4.484, 3.484, 15.542], [6.123, 10.073, 21.618], [8.646, 6.577, 21.43], [6.912, 5.365, 13.766], [4.975, 3.121, 17.543], [0.634, 3.939, 14.346], [10.04, 1.269, 19.678], [0.924, 4.66, 16.98], [5.954, 9.86, 13.891], [2.468, 6.984, 17.548], [8.738, 7.354, 16.272], [2.789, 10.678, 15.336], [0.397, 6.245, 13.651], [5.862, 1.385, 13.688], [2.921, 2.617, 14.372], [7.62, 6.541, 17.767], [9.672, 0.7, 11.664], [9.378, 10.487, 16.086], [2.432, 10.039, 17.808], [3.55, 6.983, 15.823], [4.747, 8.32, 19.517], [8.173, 9.168, 17.507], [8.992, 5.944, 15.163], [5.517, 3.257, 13.755], [2.43, 2.755, 17.589]]}, "run_times": ["melt and quench of 2 cells with the learned potential PET-MAD, 64 runs (166 atoms): 3,141 to 6,192 s each on 4 vCPUs (AMD EPYC).", "r²SCAN relaxation, 128 runs (166 atoms): 117 to 1,399 s each on 16 vCPUs (AMD EPYC, Intel Xeon).", "HSE06 single point, 4 runs (166 atoms): 472 to 750 s each on 16 vCPUs (AMD EPYC, Intel Xeon)."]}